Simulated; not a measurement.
{"material": "amorphous Zr₉₃Lu₇ oxide", "family": "amorphous high-κ oxides", "design": {"base": "Zr", "second": "Lu", "second_percent": 7, "third": null, "third_percent": 0, "fourth": null, "fourth_percent": 0, "nitrogen": 0}, "nominal_atomic_percent": {"Lu": 2.36, "O": 66.27, "Zr": 31.37}, "method": "The learned potential PET-MAD-S 1.6 cooled 6 melts of about 100 atoms (starting temperature 3800 to 4200 K) at 84 to 91 K/ps, with its pressure corrected to DFT's, to 45% of their starting temperature, and then to 300 K in a few ps. r²SCAN+rVV10 then relaxed each glass's atoms and volume at 0 K. Springs kept the hot anions from pairing. So fast a quench leaves more disorder than a real glass has, and the composition may really crystallise or unmix. VASP then calculated the cells in r²SCAN+rVV10 at one k-point, without spin. A cell counts as relaxed if no force is over 0.15 eV/Å. A learned potential proposes how the ions follow a strain or a field, and directions in which it slides are pinned. That can leave one cell's modulus a fifth too high. The moduli are Voigt's averages, an upper bound. Neighbours are counted within 1.32 times the cation's usual distance to its three nearest anions, and their means are over the cations. The mean bond length averages each kind of bond's median. The formation energy is from the elements' crystals and molecules, whose runs had their own cutoff and k-meshes, with no correction. The electrons' responses are plain r²SCAN's. The spectrum is of independent electrons on a finer mesh, with the empty bands raised by HSE06's shift. Tauc's line is fitted where α is 30,000 to 200,000 per cm, and no gap is given where it ends well below the cells' lowest transitions. The index is at 633 nm, from ε∞ in a finite field, with that spectrum's dispersion.", "check_against_measurements": {"summary": "Against measurements on dense films and bulk glasses of oxides and oxynitrides, this method's mean error, and its root-mean-square error in a change, were: density 1% low and 5% (45 cases); Young's modulus 18% low and 21% (29 cases); index 1% high and 3% (34 cases); dielectric constant κ 3% low and 37% (76 cases); Tauc gap 13% low and 23% (31 cases, and 1 with no value). Over amorphous materials of all sorts, they were 1% high and 2% for 50 bond lengths, and 1% high and 13% for 53 coordination numbers. No formation energy or thermal conductivity was compared.", "properties": {"density": {"bar": "met", "least_change_taken_as_resolved": "12%"}, "Young's modulus": {"bar": "missed, with an error in a change of 21% (23% among films), against a bar of 11% and 64% for predicting no change", "least_change_taken_as_resolved": "26%"}, "refractive index": {"bar": "missed, with an error in a change of 4.1% among films, against a bar of 3.5% and 19% for predicting no change", "least_change_taken_as_resolved": "7%"}, "dielectric constant κ": {"bar": "missed, with an error in a change of 37% (45% among films), against a bar of 15% and 90% for predicting no change", "least_change_taken_as_resolved": "57%"}, "Tauc gap": {"bar": "missed, with an error in a change of 23%, against a bar of 9% and 39% for predicting no change", "least_change_taken_as_resolved": "26%"}, "mean bond length": {"bar": "missed, with an error in a change of 2.7% among films, against a bar of 2% and 22% for predicting no change", "least_change_taken_as_resolved": "4%"}, "mean coordination number": {"bar": "missed, with an error in a change of 13% (15% among films), against a bar of 10% and 69% for predicting no change", "least_change_taken_as_resolved": "17%"}}}, "known_limit": "In the comparison with measurements, five of nine films with much La or Zr had a calculated κ of 1.6 to 1.8 times the measured one, though two of LaLuO₃ had a third too little. So a rise in κ that comes from adding either may not be real.", "density_g_per_cm3": {"mean": 5.843, "standard_error": 0.073, "cells": 6}, "youngs_modulus_gpa": {"mean": 132.648, "standard_error": 5.567, "cells": 6}, "refractive_index": {"mean": 2.214, "standard_error": 0.009, "cells": 4}, "static_dielectric_constant": {"mean": 25.6, "standard_error": 0.626, "cells": 4}, "tauc_gap_ev": {"mean": 5.044, "standard_error": 0.011, "cells": 4}, "mean_coordination": {"mean": 6.589, "standard_error": 0.085, "cells": 6}, "mean_bond_length_angstrom": {"mean": 2.145, "standard_error": 0.003, "cells": 6}, "formation_energy_ev_per_atom": {"mean": -3.665, "standard_error": 0.008, "cells": 6}, "reuss_lower_bound_on_youngs_modulus_gpa": 111.263, "neighbours": {"Lu": {"O": {"number": 7.0, "median_distance_angstrom": 2.258}}, "O": {"Lu": {"number": 0.247, "median_distance_angstrom": 2.258}, "Zr": {"number": 3.106, "median_distance_angstrom": 2.136}}, "Zr": {"O": {"number": 6.559, "median_distance_angstrom": 2.136}}}, "spectrum": {"note": "Near and below the gap it includes the defect states that so fast a quench leaves.", "photon_energy_ev": [4.0, 4.5, 5.0, 5.5, 6.0, 6.5, 7.0, 7.5, 8.0], "epsilon_2": [0.0, 0.0, 0.028, 0.448, 1.81, 3.519, 5.06, 5.855, 6.031]}, "notes_on_the_results": {"remarks": ["HSE06's highest filled and lowest empty levels at Γ, which may be a defect's, lie 5.01, 4.84, 4.90, 4.92 eV apart in the cells. It puts the six levels on each side of the gap 1.13 eV further apart, on average, than r²SCAN does.", "Tauc's line is fitted to the cells' mean r²SCAN spectrum of independent electrons, raised by that much, where α is 30,000 to 200,000 cm⁻¹. α first reaches 10,000 cm⁻¹ at 5.20 eV and 100,000 cm⁻¹ at 5.75 eV.", "The cells' own indices are 2.230, 2.202, 2.230, 2.195, and those cells' mean density is 5.940 g/cm³."]}, "run_times": ["melt and quench on the learned potential PET-MAD-S 1.6 (with VASP's single points, to correct its pressure), 6 runs (98 to 101 atoms): 5,447 to 6,022 s each on 4 vCPUs (AMD EPYC).", "r²SCAN+rVV10 relaxation in VASP, 6 runs (98 to 101 atoms): 518 to 3,337 s each on 16 vCPUs (AMD EPYC, Intel Xeon).", "r²SCAN response to a field in VASP, 4 runs (98 to 101 atoms): 1,429 to 2,512 s each on 16 vCPUs (AMD EPYC, Intel Xeon).", "r²SCAN+rVV10 force constants in VASP, 4 runs (98 to 101 atoms): 626 to 901 s each on 16 vCPUs (AMD EPYC).", "r²SCAN+rVV10 elastic constants in VASP, 6 runs (98 to 101 atoms): 982 to 1,820 s each on 16 vCPUs (AMD EPYC, Intel Xeon).", "HSE06 levels in VASP, 4 runs (98 to 101 atoms): 272 to 414 s each on 16 vCPUs (AMD EPYC, Intel Xeon).", "r²SCAN optical spectrum in VASP, 4 runs (98 to 101 atoms): 484 to 1,004 s each on 16 vCPUs (AMD EPYC, Intel Xeon)."]}